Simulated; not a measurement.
{"formula": "NaIn(TeO3)2", "space_group": "Pbca", "property": "relaxed structure and ground state", "method": {"name": "r²SCAN+D3", "program": "dft", "in_general": "The crystal is relaxed with density functional theory in a plane-wave PAW code, using r²SCAN+D3, with spin. That is r²SCAN, a meta-GGA functional, with the D3(BJ) correction for dispersion forces. DFT starts from a learned potential's guess (PET-MAD or PET-OMat) where that lies near the starting structure, and from the starting structure too where the guess goes far. A few collinear magnetic orders are tried wherever a moment survives, and the relaxation keeps the starting symmetry unless such an order lowers it. All this is at 0 K, for perfectly ordered crystals, without zero-point energy, spin–orbit coupling or a Hubbard U. D3 adds an attraction between pairs of atoms, whose strength goes by their elements and their numbers of neighbours. It is used with Becke–Johnson damping and without its three-body term. D4 has one, but its pair terms differ too, since they depend on charges and have other fitted numbers. In the binding between layers, chains or molecules, that difference outweighed the triples in about half of 38 crystals that we compared. For some elements the pairs' strength can change abruptly with the number of neighbours, which put steps of up to 75 meV per atom in the energies of their measured crystals as we scaled the cells. Such steps turned up with Cr, Mn, Fe, Co, Ni, Ge, Mo, Tc, Ru, Pd, In, Sn, W, Re, Tl and Pb, though seldom with some of them."}, "notes": ["The dispersion term of r²SCAN+D3 can change abruptly with an atom's number of neighbours. As we scaled measured crystals' cells, this put steps of up to 5 meV per atom in the energies of some with In. We didn't check this crystal or its elements' references for such a step. One could make its cell and energy wrong."], "structure": {"cell": {"a": 8.225, "b": 13.559, "c": 10.639}, "sites": [["Na", "8c", 0.109, 0.1412, 0.2665], ["In", "8c", 0.2063, 0.0135, 0.0027], ["Te", "8c", 0.032, 0.0829, 0.7188], ["Te", "8c", 0.1511, 0.7443, 0.0168], ["O", "8c", 0.0016, 0.514, 0.6271], ["O", "8c", 0.0978, 0.7327, 0.6836], ["O", "8c", 0.1034, 0.5327, 0.134], ["O", "8c", 0.1578, 0.1687, 0.0464], ["O", "8c", 0.1854, 0.5574, 0.8297], ["O", "8c", 0.2366, 0.139, 0.4732]], "relaxed_in": "r²SCAN+D3", "starting_structure": "a measured one from the Crystallography Open Database", "before_relaxation": {"space_group": "Pbca", "cell": {"a": 8.265, "b": 13.568, "c": 10.673}, "sites": [["Na", "8c", 0.1225, 0.145, 0.2648], ["In", "8c", 0.2052, 0.013, 0.0023], ["Te", "8c", 0.0307, 0.0799, 0.7187], ["Te", "8c", 0.1513, 0.7446, 0.0192], ["O", "8c", 0.0008, 0.5136, 0.6263], ["O", "8c", 0.1062, 0.7336, 0.6857], ["O", "8c", 0.1076, 0.533, 0.1338], ["O", "8c", 0.1596, 0.1678, 0.0417], ["O", "8c", 0.1824, 0.5548, 0.8313], ["O", "8c", 0.2391, 0.139, 0.4761]]}}, "values": {"volume_Å3_per_atom": 14.83, "density_g_per_cm3": 5.47, "formation_energy_eV_per_atom": -1.494, "band_gap_eV": 3.54, "least_direct_gap_eV": 3.54, "magnetic_order": "none"}, "measured": ["Measured at 298 K: a = 8.265 Å, b = 13.568 Å and c = 10.673 Å (Bae et al., Inorganic Chemistry, 2014; COD 4341254). The relaxed volume is 0.9% smaller. In the measured cell, the relaxed fractional coordinates put every atom within 0.13 Å of its measured place."], "notes_on_the_results": {"notes": ["Relaxed NaIn(TeO₃)₂: space group Pbca, 80 atoms in the primitive cell, 14.83 Å³ per atom, 5.47 g/cm³", "Neighbours: Na has 8 O at 2.41 to 3.12 Å. In has 6 O at 2.11 to 2.20 Å [InO₆ octahedron, angles 77 to 103°]. Te1 and Te2 have 3 O at 1.85 to 1.91 Å [TeO₃ trigonal pyramid]. O1 has 1 Te at 1.91 Å, 2 In at 2.17 and 2.20 Å and 1 Na at 2.72 Å. O2 has 1 Te at 1.85 Å and 2 Na at 2.47 and 3.08 Å. O3 has 1 Te at 1.90 Å, 1 In at 2.11 Å (Te–O–In 116°) and 2 Na at 2.52 and 3.12 Å. O4 and O6 have 1 Te at 1.89 to 1.90 Å, 1 In at 2.14 to 2.19 Å and 1 Na at 2.41 to 2.44 Å. O5 has 1 Te at 1.89 Å, 1 In at 2.13 Å (Te–O–In 133°) and 1 Na at 2.85 Å. The shortest Na–Te distance is 3.26 Å, Na–In 3.39 Å and In–In 3.41 Å.", "Formation energy: −1.494 eV per atom, from bcc Na (space group Im-3m), fcc In (space group Fm-3m, not its usual form), trigonal Te (space group P3_121) and O₂ molecules.", "Magnetism: no moments survive from a start with parallel spins.", "Band gap (r²SCAN+D3): 3.54 eV, direct, at Γ."]}, "run_times": {"this_calculation": ["The learned potential PET-MAD, first guess at the structure, which DFT may not use (80 atoms): 17 s on 4 vCPUs (AMD EPYC).", "r²SCAN+D3 single point, 2 runs (80 atoms): 28 s (36 k-points) and 29 s (12 k-points, spin-polarised) on 16 vCPUs (AMD EPYC).", "r²SCAN+D3 relaxation (80 atoms, 12 k-points, 8 steps): 54 s on 16 vCPUs (Intel Xeon).", "r²SCAN+D3 single point with band energies, 2 runs (80 atoms, 12 k-points): 21 s (bands at 5 k-points) and 80 s (bands at 52 k-points) on 16 vCPUs.", "s-dftd3, D3 dispersion energies at several volumes (80 atoms): 1 s on 4 vCPUs (AMD EPYC).", "Together these used 58 vCPU-minutes."]}}